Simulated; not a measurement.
{"formula": "C4H14F2N2O10P2U2", "space_group": "P-1", "property": "surface energy and band edges", "of": {"face": "(1 0 0)", "termination": "O, with half a plane of F at 0.37 Å and H at 1.13 Å beneath it as cut"}, "method": {"name": "r²SCAN+rVV10 on a slab, with HSE06 for the band edges that are marked so", "program": "dft", "known_error": "In our tests on ten faces, ionisation energies were on average 0.4 eV off in HSE06 and 0.8 in r²SCAN, and up to 1.1 and 1.7 too low (MgO), and seven faces' affinities 0.3 and 0.4 eV off on average, and up to 0.9 and 1.2; the surface energy is untested."}, "notes": ["The band edges are the crystal's own, and leave out the face's states in the gap.", "Layers, chains or molecules can stay where the learned potential left them, with forces under the limit, so the outer atoms' moves are unsure.", "The cut isn't flat, but goes round some atoms.", "The cut breaks 3.3 U–F (2.39 Å) bonds per nm², besides 3.3 H–F (1.86 Å) contacts, for the two new faces together.", "The slab is bare and stoichiometric. A learned potential (PET-OMat) chose its cut and starting positions, from which r²SCAN+rVV10 relaxed it, with its middle held. A reconstruction may have been missed.", "The remaining notes are on the crystal's structure and ground state.", "Where empty 5f levels set the gap, that in r²SCAN+rVV10 can be far narrower than a hybrid functional's, and we haven't tested it against measurement.", "With spin–orbit coupling a gap in r²SCAN+rVV10 is usually too narrow, so it needn't be nearer the real one than the gap without."], "caution": "Some of these results are doubtful; see the notes after them.", "values": {"surface_energy_J_per_m2": 0.33, "ionisation_energy_eV": 7.77, "electron_affinity_eV": 5.04, "ionisation_energy_hse06_eV": 8.52, "electron_affinity_hse06_eV": 4.04, "gap_at_face_eV": 2.63, "filled_surface_states_above_valence_top_eV": 0.1, "tensile_surface_stress_averaged_over_directions_N_per_m": -0.1, "outer_atoms_move_out_from_slab_middle_A": {"O": -0.13}}, "structure": {"cell": {"a": 6.563, "b": 6.883, "c": 9.009, "alpha": 102.76, "beta": 109.6, "gamma": 97.99}, "sites": [["N", "2i", 0.1791, 0.4077, 0.4887], ["H", "2i", 0.0664, 0.8024, 0.7272], ["H", "2i", 0.11, 0.7979, 0.5437], ["H", "2i", 0.1488, 0.4582, 0.7174], ["H", "2i", 0.2376, 0.4851, 0.4184], ["H", "2i", 0.2718, 0.3609, -0.0226], ["H", "2i", 0.2776, 0.3048, 0.5106], ["H", "2i", 0.3728, 0.6327, 0.7127], ["U", "2i", 0.3159, 0.882, 0.2558], ["C", "2i", 0.0578, 0.703, 0.6123], ["C", "2i", 0.1996, 0.551, 0.6466], ["P", "2i", 0.1807, 0.3303, 0.0927], ["O", "2i", 0.0728, 0.7191, 0.9901], ["O", "2i", 0.0797, 0.889, 0.3123], ["O", "2i", 0.2668, 0.5274, 0.2367], ["O", "2i", 0.2651, 0.1567, 0.1547], ["O", "2i", 0.4394, 0.1262, 0.7879], ["F", "2i", 0.5014, 0.1797, 0.4847]], "relaxed_in": "r²SCAN+rVV10", "starting_structure": "a measured one from the Crystallography Open Database", "slab": {"atoms": 108, "thickness_A": 18.0, "surface_cell": {"a": 6.88, "b": 9.01, "gamma": 102.8}}}, "ground_state": {"method": "r²SCAN+rVV10", "program": "dft", "energy_above_hull_meV_per_atom": 126, "magnetic_order": "none"}, "notes_on_the_results": {"notes": ["Relaxing moves F atoms by up to 2.0 Å, so the values are of a face that has rearranged, and may no longer end as it was cut.", "The band edges in HSE06 rest on its gap for the crystal, of 4.48 eV. Spin–orbit coupling, which is left out, may narrow this gap, as it does those of UO₃'s forms by 0.4 to 1.0 eV (Wei et al., 2025). Without it, HSE06's gaps for four of those are 0.3 to 1.3 eV wider than the measured ones. A uranyl group also absorbs light from about 2.5 eV (Skrodzki et al., 2018, Sci. Rep. 8, 11629), by an excitation within the group, which a band gap leaves out.", "The values leave out spin–orbit coupling, which takes the crystal's gap from 2.74 to 2.47 eV, and can move both band edges."]}, "run_times": {"this_property": ["The learned potential PET-OMat, first guess at the structure, which DFT may not use (36 atoms): 21 s on 4 vCPUs (Intel Xeon).", "The learned potential PET-OMat, screening and relaxations of candidate slabs, 4 runs: from 2.7 min (at most 128 atoms, 1 face) to 24 min (at most 128 atoms, 13 faces) on 16 vCPUs, summing to 38 min.", "r²SCAN+rVV10 relaxation in a fixed cell, 8 runs (cell with vacuum): from 46 s (72 atoms, 6 k-points, 8 steps) to 2.6 min (108 atoms, 6 k-points, 17 steps) on 16 vCPUs, summing to 13 min.", "r²SCAN+rVV10 single point, 15 runs: from 7 s (36 atoms, 36 k-points) to 2.1 min (180 atoms, 6 k-points, cell with vacuum) on 16 vCPUs, summing to 7.1 min.", "r²SCAN+rVV10 single point with band energies, 6 runs: from 8 s (36 atoms, 36 k-points, bands at 1 k-point) to 1.9 min (180 atoms, 6 k-points, bands at 17 k-points, cell with vacuum) on 16 vCPUs, summing to 5.8 min.", "HSE06 single point with band energies (36 atoms, 36 k-points, bands at 1 k-point): 1.9 min on 32 vCPUs (Intel Xeon).", "HSE06 single point, 4 runs (cell with vacuum): from 9.2 min (72 atoms, 4 k-points) to 52 min (108 atoms, 2 k-points) on 16 vCPUs, summing to 99 min.", "Together these used 44 vCPU-hours.", "These runs were for 4 cuts of its faces together."]}}